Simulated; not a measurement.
{"formula": "NpSe2BrCl", "space_group": "P-1", "property": "band gap", "method": {"name": "HSE06, without phonons or spin–orbit coupling", "program": "dft", "known_error": "We have no test on such magnets, and in our tests on four magnetic dioxides of actinides HSE06 missed the measured gap by 0.3 eV on average."}, "notes": ["Whether the gap is direct is judged in the zone of the magnetic cell, which is twice as large as the crystal's primitive cell and folds its bands.", "Spin–orbit coupling, which is left out, splits a partly filled f shell, and may change this gap markedly.", "The remaining notes are on the crystal's structure and ground state.", "A partly filled 5f shell has several states in r²SCAN, and a calculation can end in one that is up to 0.1 eV per atom above the lowest, with another gap and another ranking of the magnetic orders.", "The ground state's moments on neptunium are the spins alone, without the orbital moments that spin–orbit coupling brings. The real moments on neptunium, and their order, may be quite different, or they may vanish.", "r²SCAN puts the filled 5f levels of neptunium too high and the empty ones too low, so the real gap may be much wider than r²SCAN's, as it was by 1.5 to 2 eV in our tests of three dioxides.", "r²SCAN+rVV10 can choose the wrong magnetic order, or give one to a crystal that really has none."], "values": {"band_gap_eV": 1.61, "gap_type": "indirect, but nearly direct", "least_direct_gap_eV": 1.63, "band_gap_with_spin_orbit_eV": null}, "structure": {"cell": {"a": 6.892, "b": 7.5, "c": 7.211, "alpha": 66, "beta": 70.07, "gamma": 63.32}, "sites": [["Np", "2i", 0.1415, 0.2034, 0.5005], ["Se", "2i", 0.0648, 0.599, 0.1692], ["Se", "2i", 0.26, 0.4548, 0.6336], ["Br", "2i", 0.4168, 0.8343, 0.7625], ["Cl", "2i", 0.1674, 0.9825, 0.2665]], "relaxed_in": "r²SCAN+rVV10", "starting_structure": "a calculated one from the Open Quantum Materials Database"}, "ground_state": {"method": "r²SCAN+rVV10", "program": "dft", "energy_above_hull_meV_per_atom": 64, "band_gap_eV": 0.84, "band_gap_with_spin_orbit_eV": 0.86, "magnetic_order": "antiferromagnetic"}, "notes_on_the_results": {"notes": ["HSE06 with spin–orbit coupling isn't set up here for magnets. The change that the coupling makes in r²SCAN+rVV10 would leave a gap of 1.63 eV, but what it does to this partly filled shell there needn't hold in HSE06."]}, "run_times": {"this_property": ["HSE06 single point with band energies, with its SCF unconverged (20 atoms, 12 k-points, bands at 6 k-points, spin-polarised): 4.1 min on 16 vCPUs (Intel Xeon).", "HSE06 single point with band energies, 2 runs (20 atoms, 12 k-points, bands at 6 k-points, spin-polarised): 53 to 83 min each on 16 vCPUs (Intel Xeon).", "PBEsol+U single point, 2 runs (20 atoms, 6 k-points, spin-polarised): 66 s to 8.6 min each on 4 vCPUs (Intel Xeon).", "PBEsol+U search for the lowest filling of the orbitals (20 atoms, 6 k-points, spin-polarised, light settings): 3.5 min on 4 vCPUs (Intel Xeon).", "Together these used 38 vCPU-hours."]}}